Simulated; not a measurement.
{"formula": "La2Ir3Si", "space_group": "R-3m", "property": "plasma frequency and Fermi velocity", "method": {"name": "r²SCAN", "program": "The DFT code and BoltzTraP2 26.3.1", "known_error": "In our tests on 28 metals, its plasma frequencies missed the measured ones by 13% in the median and were mostly too high, most of all in the magnets Fe and FeSn, at 1.7 and 2.6 times the measured."}, "notes": ["BoltzTraP2 interpolated the bands from 518 irreducible k-points. The sums over the Fermi surface are at 300 K, without spin–orbit coupling. The plasma frequency is Drude's, unscreened. All electrons are taken to have one mean free path λ, which isn't calculated. Correlations that make electrons heavier are left out."], "structure": {"cell": {"a": 5.688, "c": 12.014}, "sites": [["La", "6c", 0, 0, 0.373], ["Ir", "9d", 0.5, 0, 0.5], ["Si", "3a", 0, 0, 0]], "relaxed_in": "r²SCAN", "starting_structure": "a calculated one from the Alexandria database"}, "values": {"plasma_frequency_eV": 4.55, "rms_fermi_velocity_1e5_m_per_s": 5.25, "resistivity_times_mean_free_path_1e-16_ohm_m2": 13.2, "lowest_plasma_frequency_eV": 4.15, "highest_plasma_frequency_eV": 5.25, "resistivity_times_mean_free_path_along_best_axis_1e-16_ohm_m2": 10.4, "resistivity_times_mean_free_path_along_worst_axis_1e-16_ohm_m2": 15.2}, "ground_state": {"method": "r²SCAN", "program": "dft", "energy_above_hull_meV_per_atom": 109, "magnetic_order": "none"}, "notes_on_the_results": {"notes": ["The plasma frequency is 4.15 eV in the ab plane and 5.25 along c, with a root mean square of 4.55. On their own k-mesh, these sums have 0.54 states per eV and atom at the Fermi level.", "The resistivity times λ is 15.2 × 10⁻¹⁶ Ω m² in the ab plane and 10.4 along c, with a harmonic mean of 13.2."]}, "run_times": {"this_property": ["r²SCAN single point with band energies, 2 runs (6 atoms, 500 k-points): 11 s (bands at 77 k-points) and 18 s (bands at 231 k-points) on 4 vCPUs (AMD EPYC).", "r²SCAN single point with band energies, 3 runs (6 atoms, 500 k-points): from 8 s (bands at 518 k-points) to 9 s (bands at 320 k-points) on 16 vCPUs (AMD EPYC), summing to 25 s.", "BoltzTraP2, band interpolation and Boltzmann transport, 3 runs (6 atoms, 5 bands): from 6 s (77 irreducible k-points) to 7 s (518 irreducible k-points) on 4 vCPUs (AMD EPYC), summing to 19 s.", "Together these used 9.9 vCPU-minutes."]}}